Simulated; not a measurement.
{"formula": "RuPd2Al3", "space_group": "P4/mmm", "property": "orbital make-up of the electronic states", "method": {"name": "r²SCAN, with Löwdin's projections of the states", "program": "our DFT code", "known_error": "In our tests on 61 crystals, our DFT code and VASP agreed within 0.05 eV on a centre and 1 point on a share nine times in ten, but another choice of orbitals often changes a share by 10 to 60% of itself, and typically moves a centre by 0.1 eV, or by 0.3 for an early metal's d and 0.7 for a metal's p."}, "notes": ["Our DFT code projects the states on free atoms' orbitals, made orthogonal by Löwdin's method, and our own script averages over energy, so counts and shares are approximate.", "A shell's centre is the mean energy of the middle 80% of its filled states, over all its element's atoms, and its marks are the means around their 10% and 90% points. Its count includes its share of the bonds, so a formally empty shell has one too.", "Energies are from the Fermi level, and states are counted down to −12 eV, or −17 for Al 3p. A shell may have gaps between its marks, so its centre is a mean and needn't be a level. Weight in a distant band can pull a mark far out, and the centre too.", "Densities of states are of both spins, and are converged to about 5%, except beside narrow peaks and in dips. Those at the Fermi level are averaged over about 0.1 eV, so beside a steep edge they take in its tail.", "The rest of the states lies in shells that aren't named, such as most elements' outer s, or in no orbital, as between the atoms. Most metals' empty p shells aren't projected on, so their neighbours' counts and shares take in part of that weight."], "values": {"filled_shells": {"Ru 4d": {"electrons_per_atom": 7.7, "centre_eV": -2.63, "lower_mark_eV": -5.4, "upper_mark_eV": -1.1}, "Pd 4d": {"electrons_per_atom": 9.3, "centre_eV": -4.29, "lower_mark_eV": -6.2, "upper_mark_eV": -2.5}, "Al 3p": {"electrons_per_atom": 2.1, "centre_eV": -4.41, "lower_mark_eV": -8.0, "upper_mark_eV": -1.1}}, "states_at_the_fermi_level_per_eV_per_atom": 0.26, "mean_states_per_eV_per_atom_in_ranges_from_the_fermi_level": {"−1.5 to 0 eV": 0.43, "−0.3 to 0 eV": 0.25, "0 to 0.3 eV": 0.33, "0 to 1.5 eV": 0.29}, "shares_at_the_fermi_level_percent": {"Al 3p": 42, "Pd 4d": 23, "Ru 4d": 20, "the rest": 15}, "states_at_the_fermi_level_per_eV_per_atom_of_its_element": {"Ru 4d": 0.31, "Pd 4d": 0.18, "Al 3p": 0.21}}, "structure": {"cell": {"a": 3.067, "c": 8.814}, "sites": [["Ru", "1a", 0, 0, 0], ["Pd", "2g", 0, 0, 0.3357], ["Al", "1d", 0.5, 0.5, 0.5], ["Al", "2h", 0.5, 0.5, 0.1556]], "relaxed_in": "r²SCAN", "starting_structure": "a calculated one from the Alexandria database"}, "ground_state": {"method": "r²SCAN", "program": "our DFT code", "energy_above_hull_meV_per_atom": 28, "magnetic_order": "none"}, "notes_on_the_results": {"notes": ["Within 1.5 eV of the Fermi level the density of states, per eV and atom and averaged over about 0.1 eV, is highest (0.90) at −1.35 eV. Within 1.5 eV of the Fermi level it is lowest (0.18) at +1.15 eV."]}, "run_times": {"this_property": ["Our DFT code, r²SCAN single point with density of states (6 atoms, 576 k-points, 3,528-point k-mesh for the density of states): 20 s on 4 vCPUs (AMD EPYC)."]}}